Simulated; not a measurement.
{"formula": "ZrN", "space_group": "Fm-3m", "property": "shifts of the vibrations at Γ with pressure", "method": {"name": "harmonic modes at Γ, from force constants by perturbation theory in r²SCAN, in cells with 2% less and more volume, with the shape and atoms relaxed", "program": "The DFT code, with our own scripts for the modes and their slopes", "known_error": "In our only test on a metal, Sb, the slope was nearly twice the measured one, while in 14 insulators without moments, half of 62 measured slopes, all under 10 cm⁻¹ per GPa, were met within 0.4."}, "notes": ["A Grüneisen parameter is −d ln ν/d ln V, and a slope is that times the frequency over the bulk modulus, both at zero pressure and 0 K.", "In our tests, two codes' Grüneisen parameters differed by up to 0.15 for lines above 170 cm⁻¹, and mostly by up to 0.4 for those from 90 to 150, and none under 90 was compared.", "The k-points can move a metal's low modes far: in our tests a denser mesh raised one by half in one metal, and made a large imaginary one real in another."], "caution": "Some of these results are doubtful; see the notes after them.", "structure": {"cell": {"a": 4.586}, "sites": [["Zr", "4a", 0, 0, 0], ["N", "4b", 0.5, 0.5, 0.5]], "relaxed_in": "r²SCAN", "starting_structure": "a measured one from the Crystallography Open Database"}, "values": {"highest_mode_slope_cm-1_per_GPa": 3.7, "highest_mode_gruneisen_parameter": 1.98, "least_gruneisen_parameter_of_modes_from_50_cm-1": 1.98, "modes": [{"frequency_cm-1": 488, "symmetry": "T1u", "allowed_in": "infrared", "gruneisen_parameter": 1.98, "slope_cm-1_per_GPa": 3.7, "kinetic_energy_and_motion": "N 87%"}], "bulk_modulus_GPa": 263}, "measured": ["Measured: bulk modulus 248 GPa."], "ground_state": {"method": "r²SCAN", "program": "dft", "energy_above_hull_meV_per_atom": 0, "magnetic_order": "none"}, "notes_on_the_results": {"notes": ["If it's really a metal, free electrons largely hide the infrared lines.", "A separate calculation of its harmonic spectrum, by frozen waves, found no imaginary mode at its own wavevectors.", "The remaining notes are on the crystal's structure and ground state.", "Learned potentials relaxed some other structures of this formula and put them higher, and DFT didn't calculate them, so one may still be lower."]}, "run_times": {"this_property": ["r²SCAN relaxation in a fixed cell, 3 runs (2 atoms, 20×20×20 k-mesh, 1 step): 3 to 5 s each on 4 vCPUs (AMD EPYC), summing to 11 s.", "r²SCAN DFPT Γ-point phonons with their ground state, 3 runs (2 atoms, 20×20×20 k-mesh): 14 to 20 s each on 16 vCPUs, summing to 53 s.", "Together these used 15 vCPU-minutes."]}}